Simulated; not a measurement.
{"film": "amorphous In–Ga–Zn oxide (In:Ga:Zn = 5:1:6)", "defect": "two H in an oxygen vacancy", "series": "Pairs of H in oxygen vacancies in amorphous In–Ga–Zn oxide (In:Ga:Zn = 5:1:6), from site to site", "method": "Plane-wave PAW DFT in our DFT code, at the one k-point (¼, ¼, ¼) and at the film's own fixed lattice. r²SCAN found the structures, with the middle of a smooth cutoff at 330 eV in the searches and then at 540 eV. HSE06, DD-PBE0 and HISS are single points at those structures, at 510 eV. DD-PBE0 has 1/ε∞ = 0.256 of exact exchange, by the film's calculated ε∞, and HISS is a double range-separated hybrid. An even number of electrons was relaxed without spin, and then tested for a lower magnetic state in r²SCAN, but in the hybrids only at saddles with a narrow gap. \"HSE06, relaxed\" is no single point, but has each structure converged again in HSE06. At each charge DFT relaxed starting structures about the site, and for a full shell that stayed there a learned potential proposed more. The lowest form at the site was taken, which needn't be the lowest in the cell. Where hops were searched, it then settled, step by step, into any lower minimum that it reaches with its electrons kept, either over less than 0.2 eV or, if that minimum is no hop away, by a way no higher than its lowest hop. Values are for the settled form unless they say otherwise. At charge 0 only forms with both H on metals were searched, and others may lie lower. At +2, which was searched less widely, the pair is H₂, or one H on metal with a hydroxyl near it. A formation energy has the Fermi level at the conduction edge, counts O from ½O₂ and H from ½H₂ at rest, and has Kumagai and Oba's correction for a charge's images. A level (q/q′) is the Fermi level at which those charges tie. Levels are counted from the same method's conduction edge in the perfect cell, with its atoms at rest, so a negative one is in the gap and a positive one in the band. That edge is at Γ, from a 2×2×2 mesh. Electrons that spread over more than a quarter of the atoms are the band's, and give no value. Atoms' shares and charges, lengths and harmonic wavenumbers are r²SCAN's. A free energy adds the ideal gas and three modes for each atom that comes or goes, and no other change in the film's vibrations or edges. To see whether the glass itself had relaxed, each full shell's form was undone, with any missing O put back in the best of up to 25 holes. A form one hop away wasn't, and may include such a gain. It's the end of one of the lowest few hops, and others may end lower. In, Ga and Zn count as bonded to O within 2.65, 2.35 and 2.5 Å, and to H within 2.45, 2.2 and 2.25. A bond to O is broken or made if it passes that by 0.15 Å on both sides. Coordinates are in Å from the O, the vacant site, the H or the middle of two H.", "film's_making": "The film is modelled by 7 cubic, periodic and stoichiometric cells of 162 atoms, with no surface and no hydrogen of their own. A learned potential cooled each from a melt, at 10 K/ps from 1,900 to 700 K, at no pressure. 1 more of this film's cells was dropped for beginning to crystallise. r²SCAN relaxed the cells to zero pressure, though a cube keeps a shear stress of about 1 GPa, and aged them: it put a vacancy (neutral, and +2) or a proton at each O, or a hydride beside each metal atom, relaxed, undid that and relaxed again, and kept any form that was over 0.04 eV lower with no O–O or metal–metal bond. A wider search can still find lower ones. A sputtered or ALD film isn't made so, and its structure may differ.", "known_errors": "At 34 sites r²SCAN's search was repeated with twice the effort and another seed. Of their 60 forms, 49 kept their energy within 0.05 eV. Seven came out lower, by up to 0.4 eV (about 30% of r²SCAN's gap), and four higher, by up to 0.75. Forms in five compositions were relaxed again in cells eight times as large, in r²SCAN at the lower cutoff and with no new search. Some bare vacancies then gave their electrons to the band, and fell by 0.4 to 1.5 eV (30% of r²SCAN's gap or more), so the small cell can hold forms that a film wouldn't. They were all three neutral ones whose filled level lay within 0.3 eV of the conduction edge, three of 13 from there to 0.7, and seven of nine at +1 within 0.6, but none of 13 deeper forms. With electrons kept at the defect, 39 levels moved by 0.05 eV (root mean square; 4% of that gap), and 81 formation energies by 0.06, but 20 others, in which more than five atoms move over 0.5 Å, by 0.18 (15%). At the same structures, 16 r²SCAN levels differed in VASP by 0.04 eV, and 40 formation energies by 0.07 (root mean squares; 3 and 5% of the gap). From each method's conduction edge, 29 levels lay on average 0.57 eV higher in r²SCAN than in the RPA with G₀W₀'s edge, and 0.40 higher in HSE06 (19 and 14% of G₀W₀'s gap). DD-PBE0's and HISS's differed from the RPA's by 2 and 5% of it (root mean squares), though their gaps are 17% wider.", "lab_check": "We found no measured thermodynamic level or formation energy of this defect in an amorphous film, so those and their trends with composition are unchecked. HSE06's gap of amorphous InGaZnO₄ is 21% under measured ones, and DD-PBE0's and HISS's are 8 to 9% over.", "cell": {"atoms": "In30 Ga6 Zn36 O90", "side_Å": 12.73, "film's_density_g/cm³": 6.14}, "site": "cell 7, site 121 (In2Ga), an O that was chosen at random, apart from its cell's others", "that_O_in_the_perfect_film": {"its_metals_(and_how_many_O_each_has)": "Ga at 1.82 Å (4 O), In at 2.15 Å (5 O), In at 2.16 Å (5 O)", "Bader_charge_e": -1.29, "electron's_potential_energy_over_the_mean_at_O_eV": -0.08, "atoms_within_3.5_Å_xyz": "O 0.00 0.00 0.00; Ga 1.19 0.25 -1.36; In 0.43 0.91 1.90; In -1.98 -0.78 -0.39; O -0.95 -2.21 -1.65; O 2.15 -0.29 1.95; O -2.77 1.01 0.40; O 0.99 1.96 -2.09; O 2.99 0.04 -0.77; O -0.02 2.83 1.32; Zn 2.74 -1.50 0.56; O -2.20 -1.88 1.39; O 1.17 -0.69 -2.96"}, "cell's_gap_eV": {"r²SCAN": 1.12, "HSE06": 2.21, "DD-PBE0": 2.95, "HISS": 3.11, "HSE06, relaxed": 2.25}, "calculated_static_permittivity_in_the_correction": 13.6, "charges": [{"charge": "+2", "starting_structures": "31", "hydrogen_is": "one H on metal and a hydroxyl", "hydrogen": [{"nearest_O_Å": 2.586, "its_metals": "Ga at 1.68 Å (4 O), In at 2.17 Å (4 O)", "other_H_Å": 2.596, "Bader_charge_e": -0.45}, {"nearest_O_Å": 0.988, "next_O_Å": 1.74, "between_those_O_Å": 2.71, "nearest_O's_metals": "In at 2.14 Å (6 O), In at 2.40 Å (5 O)", "other_H_Å": 2.596, "Bader_charge_e": 0.6}], "from_the_chosen_site_Å": 1.45, "film's_change": {"furthest_move": "Ga by 0.87 Å", "move_over_0.5_Å": "1 Ga, 1 In, 2 O and 1 Zn", "bonds_broken": "3 In–O and 2 Zn–O", "bonds_made": "1 In–O and 2 Ga–O"}, "atoms_within_3.5_Å_xyz": "H -0.43 -0.99 0.72; H 0.43 0.99 -0.72; O -0.25 0.64 -1.34; Ga 0.28 -1.67 -0.65; O 2.17 -1.17 -0.16; O 1.62 1.97 0.10; In -0.20 -0.06 2.66; O -0.80 1.77 1.98; Zn 2.67 0.44 0.77; O 0.47 -1.82 -2.48; Zn 0.11 3.03 0.76; O -1.46 -2.75 -0.87; O 1.35 -1.46 2.58; In -1.37 2.33 -2.01", "H's_wavenumbers_cm⁻¹": [3239, 1357, 1108, 882, 818, 706], "formation_energy_eV": {"r²SCAN": 2.0, "HSE06": 2.18, "DD-PBE0": 2.84, "HISS": 3.23, "HSE06, relaxed": 2.2}, "of_which_the_images'_correction_in_r²SCAN_eV": 0.31, "to_add_for_a_free_energy_eV": {"for its O, against 0.2 bar of O₂": {"100 °C": -0.39}, "for its H, against 0.05 bar of H₂": {"100 °C": 0.74}, "note": "Those two gases can't be in equilibrium together. In H₂, water sets a far lower potential for O, which wasn't calculated."}}, {"charge": "+1", "starting_structures": "2, of which 1 gave electrons to the conduction band", "hydrogen_is": "one H on metal and a hydroxyl", "hydrogen": [{"nearest_O_Å": 2.706, "its_metals": "Ga at 1.58 Å (3 O)", "other_H_Å": 2.752, "Bader_charge_e": -0.43}, {"nearest_O_Å": 0.972, "next_O_Å": 2.65, "between_those_O_Å": 2.9, "nearest_O's_metals": "Zn at 2.05 Å (4 O), In at 2.30 Å (5 O), In at 2.33 Å (5 O)", "other_H_Å": 2.752, "Bader_charge_e": 0.51}], "trapped_electrons": {"of_the_highest_filled_level": "In with 3 O has 30% (and gains 0.57 e)"}, "from_the_chosen_site_Å": 1.11, "film's_change": {"furthest_move": "O by 0.99 Å", "move_over_0.5_Å": "1 O", "bonds_broken": "1 In–O", "bonds_made": "1 In–O"}, "trapped_electrons'_Kohn–Sham_level_eV": {"r²SCAN": -0.46, "HSE06": -1.0, "DD-PBE0": -1.71, "HISS": -1.58, "HSE06, relaxed": -1.04}, "formation_energy_eV": {"r²SCAN": 3.33, "HSE06": 3.31, "DD-PBE0": 3.64, "HISS": 3.83, "HSE06, relaxed": 3.33}, "of_which_the_images'_correction_in_r²SCAN_eV": 0.1}, {"charge": "0", "starting_structures": "39, of which 17 went to another place or bonding", "hydrogen_is": "one H on metal and a hydroxyl", "hydrogen": [{"nearest_O_Å": 2.59, "its_metals": "Ga at 1.55 Å (3 O)", "other_H_Å": 2.962, "Bader_charge_e": -0.43}, {"nearest_O_Å": 0.986, "next_O_Å": 2.78, "between_those_O_Å": 2.92, "nearest_O's_metals": "Zn at 2.03 Å (4 O), In at 2.28 Å (5 O), In at 2.28 Å (5 O)", "other_H_Å": 2.962, "Bader_charge_e": 0.5}], "trapped_electrons": {"of_the_highest_filled_level": "In with 3 O has 28% (and gains 0.91 e)"}, "from_the_chosen_site_Å": 1.07, "film's_change": {"furthest_move": "O by 1.04 Å", "move_over_0.5_Å": "1 O", "bonds_broken": "1 In–O", "bonds_made": "1 In–O"}, "atoms_within_3.5_Å_xyz": "H 1.30 -0.63 -0.33; H -1.30 0.63 0.33; In -1.24 -1.46 -0.72; O -1.89 1.33 0.70; In 1.41 0.46 1.95; O 0.87 2.19 1.08; Ga 2.17 -0.35 -1.58; O -1.34 -2.51 1.16; O 1.88 1.32 -2.33; O -0.02 -2.84 -1.88; Zn -0.92 -1.73 2.85; O 2.92 -0.92 1.67", "H's_wavenumbers_cm⁻¹": [3239, 1876, 828, 753, 669, 541], "trapped_electrons'_Kohn–Sham_level_eV": {"r²SCAN": 0.09, "HSE06": -0.29, "DD-PBE0": -0.94, "HISS": -0.6, "HSE06, relaxed": -0.43}, "formation_energy_eV": {"r²SCAN": 3.61, "HSE06": 3.38, "DD-PBE0": 3.39, "HISS": 3.61, "HSE06, relaxed": 3.36}, "formation_energy_at_the_chosen_site,_before_it_settles_eV": {"r²SCAN": 4.2, "HSE06": 3.99, "DD-PBE0": 3.98, "HISS": 4.08, "HSE06, relaxed": 3.97}, "to_add_for_a_free_energy_eV": {"for its O, against 0.2 bar of O₂": {"100 °C": -0.39}, "for its H, against 0.05 bar of H₂": {"100 °C": 0.72, "250 °C": 0.96}, "note": "Those two gases can't be in equilibrium together. In H₂, water sets a far lower potential for O, which wasn't calculated."}}], "level_(+2/0)_from_the_conduction_edge_eV": {"r²SCAN": 0.81, "HSE06": 0.6, "DD-PBE0": 0.27, "HISS": 0.19, "HSE06, relaxed": 0.58}, "stable_charge_at_the_conduction_edge,_before_any_hop": {"r²SCAN": "+2", "HSE06": "+2", "DD-PBE0": "+2", "HISS": "+2", "HSE06, relaxed": "+2"}, "those_methods_agree_on_it": true, "notes": ["At charge +1, in r²SCAN, the highest filled level lies over the conduction edge or within 0.6 eV of it, so in a larger cell the band may take its electrons.", "At charge 0, in r²SCAN and HSE06, the highest filled level lies over the conduction edge or within 0.3 eV of it, so in a larger cell the band may take its electrons.", "At charge 0, it settled outside the places or the bonding that were searched, and the values are for where it went."], "note_on_the_runs": "A run of rough relaxations has up to four, with the time of all and the steps of the longest.", "run_times": ["rough r²SCAN relaxations of a search, in our DFT code, 30 runs (162 to 163 atoms): 50 to 739 s each on 8 vCPUs (AMD EPYC, Intel Xeon).", "relaxations with a learned potential, and not DFT, 2 runs (163 atoms): 7 s each on one shared H100.", "r²SCAN relaxation and single point, in our DFT code, 5 runs (162 to 163 atoms): 171 to 342 s each on 8 vCPUs (AMD EPYC).", "single points in HSE06, DD-PBE0, HISS, with the search for lower states, in our DFT code, 5 runs (162 to 163 atoms): 36 to 70 s each on one H200.", "HSE06 relaxation and single point, in our DFT code, 5 runs (162 to 163 atoms): 20 to 37 s each on one H200.", "r²SCAN force constants by finite differences, in our DFT code, 3 runs (162 to 163 atoms): 223 to 759 s each on 8 vCPUs (AMD EPYC).", "the molecule O₂ in each method, in our DFT code (2 atoms): 66 s on one H200.", "the molecule H₂ in each method, in our DFT code (2 atoms): 73 s on one H200.", "r²SCAN relaxation and single point, in our DFT code (162 atoms): 15 s on one H200.", "single points in r²SCAN, HSE06, DD-PBE0, HISS, with the search for lower states, in our DFT code (162 atoms): 116 s on one H200.", "single points in HSE06, with the search for lower states, in our DFT code (162 atoms): 35 s on one H200."]}